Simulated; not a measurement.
{"formula": "IrAsP", "space_group": "P2_1/c", "property": "electric field gradients and quadrupole couplings", "method": {"name": "r²SCAN", "program": "dft", "known_error": "These runs use's own PAW data, which differ from the ground state's."}, "notes": ["The gradients are for atoms at rest. Vzz is the tensor's principal value of largest size. A coupling is the size of eQVzz/h, for the isotope's tabulated quadrupole moment Q (Stone, IAEA, INDC(NDS)-0833, 2021).", "Spin–orbit coupling is left out, which can move the gradients at and beside Ir. In our tests it moved some heavy elements' by next to nothing, and Bi's in Bi₂Se₃ by over half.", "The remaining notes are on the crystal's structure and ground state.", "The crystal lies 77 meV per atom above another structure of this formula, one from Alexandria in space group P2_1/c too but with its atoms arranged differently."], "caution": "The crystal's structure or ground state is in some doubt; see the notes after the results.", "values": {"sites": {"Ir": {"Vzz_1e21_V_per_m2": 20.6, "asymmetry": 0.65, "Vzz_axis": "at 33° to its shortest bond (to P)", "isotope": "191Ir", "quadrupole_coupling_size_MHz": 406, "highest_NQR_line_MHz": 216}, "As": {"Vzz_1e21_V_per_m2": -14.3, "asymmetry": 0.65, "isotope": "75As", "quadrupole_coupling_size_MHz": 108, "highest_NQR_line_MHz": 57.5}, "P": {"Vzz_1e21_V_per_m2": 4.45, "asymmetry": 0.66}}}, "structure": {"cell": {"a": 5.921, "b": 5.953, "c": 6.042, "beta": 112.52}, "sites": [["Ir", "4e", 0.2382, 0.0077, 0.2115], ["As", "4e", 0.1676, 0.6247, 0.31], ["P", "4e", 0.3464, 0.1236, 0.6225]], "relaxed_in": "r²SCAN", "starting_structure": "a calculated one from the Open Quantum Materials Database"}, "ground_state": {"method": "r²SCAN", "program": "dft", "energy_above_hull_meV_per_atom": 77, "magnetic_order": "none"}, "notes_on_the_results": {"notes": ["By Löwdin's projections in the DFT code, Ir's d orbitals hold 7.95 electrons, and dxy + dx²−y² − (dxz + dyz)/2 − dz² is +0.08, with z along the axis of Vzz. These counts move charge from anions to cations, so they compare only between sites with like neighbours, and to about 0.03 electron. A positive imbalance makes Vzz more positive, but uneven p orbitals, which aren't counted, often outweigh it.", "The gradient at Ir is less sure than the known error says.", "The remaining notes are on the crystal's structure and ground state.", "In r²SCAN, a gap as narrow as this crystal's is often half the real one, or less."]}, "run_times": {"this_property": ["r²SCAN single point with electric field gradients (12 atoms, 192 k-points): 40 s on 4 vCPUs (Intel Xeon).", "r²SCAN single point (12 atoms, 192 k-points): 26 s on 4 vCPUs (Intel Xeon).", "Together these used 4.4 vCPU-minutes."]}}